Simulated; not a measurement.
{"formula": "Tl2SnCl6", "space_group": "Fm-3m", "property": "lattice thermal conductivity", "of": {"temperature_K": 600}, "method": {"name": "the phonons' Boltzmann equation with three-phonon, four-phonon and isotope scattering, and wave-like tunnelling between branches, on forces from r²SCAN+rVV10", "program": "The DFT code, phono3py 4.13 and FourPhonon 1.3, with our own scripts for the force constants", "known_error": "In our tests near 300 K, some in PBEsol, crystals that were too anharmonic for this method or had imaginary modes came out at 0.3 to 4 times the measured value."}, "notes": ["Wavevectors q are in the reciprocal axes of the conventional cell.", "The vibrations are calculated without spin–orbit coupling, which can shift them with such heavy atoms.", "The remaining notes are on the crystal's structure and ground state.", "Without spin–orbit coupling, the gap in r²SCAN+rVV10 of a halide of Tl or Pb is typically about 10% too narrow."], "caution": "Some of these results are doubtful; see the notes after them.", "structure": {"cell": {"a": 9.87}, "sites": [["Tl", "8c", 0.25, 0.25, 0.25], ["Sn", "4a", 0, 0, 0], ["Cl", "24e", 0.247, 0, 0]], "relaxed_in": "r²SCAN+rVV10", "starting_structure": "a measured one from the Crystallography Open Database"}, "values": {"conductivity_W_per_m_K": null}, "ground_state": {"method": "r²SCAN+rVV10", "program": "dft", "energy_above_hull_meV_per_atom": 0, "magnetic_order": "none"}, "notes_on_the_results": {"notes": ["The conductivity isn't settled, since at 600 K the calculated widths of its phonons are on average 52.6% of their frequencies, counting none as over 100%, and we trust this perturbation theory only up to 8%. Without four-phonon scattering, whose calculated rates are unsure once they are so high, the mean width would be 18.6%. The fitted force constants give no imaginary phonon.", "The solution itself came to 0.25 W/(m K), as a mean over directions. That and the figures below may be far off, and count as no values. In our tests, crystals that were too anharmonic mostly came out at 0.4 to 0.9 times their measured conductivities, but CuI at 4 times. The force constants were fitted to the forces in 56 randomly displaced supercells, with Born charges found by perturbation theory with r²SCAN.", "The heat capacity is 1.53 MJ/(m³ K). In displacements as large as classical thermal motion's, the cubic forces are 26% of the harmonic ones. The strongest bonds set that figure, which says little of a loosely held atom. Over all the modes, most of which carry little heat, the phonons' widths are on average 52.6% of their frequencies, and would be 18.6% without four-phonon scattering. Four-phonon collisions make 59% of the scattering of those that carry the heat.", "Half of the heat is carried by phonons below 63 cm⁻¹, and nine tenths below 309, in a spectrum that reaches 337 and whose widest gap runs from 181 to 243. Half is carried by free paths of over 0.18 nm, in modes that hold 10% of the heat capacity. Half is carried by phonons that are faster than 1.1 km/s, and half by those that live longer than 0.23 ps. These medians follow whichever modes still carry the heat, so more scattering can raise them.", "By frequency, in steps of 50 cm⁻¹ from zero, the shares of the heat are 39, 19, 2, 6, 3, 19 and 11%. By branch, counted from the lowest at each wavevector, the first 6 carry 11, 9, 2, 1, 0 and 5%, and the other 21 together 72%.", "These are the 8 modes with the largest shares of the heat on this mesh of 1,331 wavevectors, each with its number of equivalent wavevectors, its frequency, speed and lifetime, and their joint share: branch 1 at q = (1/11, 1/11, 1/11), ×8, 7 cm⁻¹, 1.3 km/s, 3.9 ps, 2.9%; branch 2 at q = (1/11, 1/11, 1/11), ×8, 7 cm⁻¹, 1.3 km/s, 3.9 ps, 2.9%; branch 1 at q = (2/11, 0, 0), ×6, 10 cm⁻¹, 1.5 km/s, 2.6 ps, 1.7%; branch 2 at q = (2/11, 0, 0), ×6, 10 cm⁻¹, 1.5 km/s, 2.6 ps, 1.7%; branch 1 at q = (3/11, 1/11, 1/11), ×24, 14 cm⁻¹, 1.2 km/s, 1.1 ps, 1.6%; branch 1 at q = (2/11, 2/11, 0), ×12, 10 cm⁻¹, 1.1 km/s, 2.4 ps, 1.5%; branch 2 at q = (3/11, 1/11, 1/11), ×24, 15 cm⁻¹, 1.1 km/s, 1.0 ps, 1.1%; branch 2 at q = (2/11, 2/11, 0), ×12, 14 cm⁻¹, 1.2 km/s, 1.4 ps, 1.1%. The modes nearest Γ also stand for the longer waves that the mesh misses, so their shares, and those of the lowest frequencies, depend on the mesh. The four-phonon rates are sampled at random, so the lifetime and share of a mode that is scattered mostly that way can be far off.", "It would be 41% higher without four-phonon scattering, the same with one isotope of each element, and the same by relaxation times, which treat every collision as resisting the flow. Tunnelling between modes gives 83% of it, or 0.21 W/(m K), which is left out of the shares of the heat above. In grains of 100 nm, whose walls scatter every phonon, it is 0.25 W/(m K), or 100% as much. That includes 0.21 W/(m K) of tunnelling, which was calculated again with the walls' scattering added to the modes' widths. Of the heat in those grains, tunnelling aside, half is carried below 64 cm⁻¹ and nine tenths below 309, and the lowest three branches carry 21%. Tunnelling isn't calculated again for the mean values without four-phonon scattering and with one isotope of each element, but is held at 0.21 W/(m K).", "By the fitted force constants, the lowest optical mode at Γ is 16 cm⁻¹, with 100% of its kinetic energy on Cl; and the lowest mode of the waves that double the cell, at X, is 16 cm⁻¹, moving the atoms mostly across the wavevector, with 100% of its kinetic energy on Cl. Under 40 cm⁻¹ the fit can be off by tens of cm⁻¹, and can hide a weak instability. A mode can be low because its atoms are heavy, so these shares needn't show which atom is held most loosely.", "At 600 K its phonons are strongly damped. Heat then also shifts their frequencies, which is left out, and can change the value by a third or more.", "In its harmonic spectrum, by frozen waves, a mode at Γ or on the zone's boundary is too soft, beside the calculation's noise, to be sure of its frequency or that it's real."]}, "run_times": {"this_property": ["Drawing of randomly displaced supercells: 1 s on 4 vCPUs (AMD EPYC).", "r²SCAN+rVV10 single point, 42 runs: from 10 s (27 atoms, 4 k-points) to 27 s (36 atoms, 4 k-points) on 4 vCPUs (AMD EPYC), summing to 10 min.", "r²SCAN+rVV10 single point, 18 runs (45 atoms): from 8 s (4 k-points) to 12 s (2×2×2 k-mesh) on 16 vCPUs, summing to 2.8 min.", "r²SCAN DFPT permittivity and Born charges with their ground state (9 atoms, 4×4×4 k-mesh, further k-points of its own for the field's response): 22 s on 4 vCPUs (AMD EPYC).", "phono3py and FourPhonon, phonon Boltzmann transport with three-phonon scattering and randomly sampled four-phonon processes, after a fit of force constants to given forces (9 atoms, 1,331 three-phonon q-points): 70 s on 16 vCPUs (Intel Xeon).", "Together these used 1.8 vCPU-hours."]}}